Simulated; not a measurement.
{"formula": "Sr2Cu2S3", "space_group": "C2/m", "property": "effective masses", "method": {"name": "r²SCAN without spin–orbit coupling or phonons, as the bare bands' conductivity masses, averaged over each edge's carriers at 300 K", "program": "The DFT code and BoltzTraP2 26.3.1", "known_error": "In our tests against HSE06 with spin–orbit coupling, r²SCAN's mean masses were 8% off for the electrons of 12 semiconductors and 13% off for the holes of nine, which were mostly too light."}, "notes": ["A carrier's mass is the harmonic mean over directions.", "The distance to the next band is the least at one k-point, among the states within 0.1 eV of the edge.", "Coordinates of k are in the reciprocal axes of the conventional cell.", "The remaining notes are on the crystal's structure and ground state.", "r²SCAN puts Cu's and Ag's filled d levels too high, so such a compound's gap is typically 0.6 to 1.1 eV too narrow, and can close."], "caution": "Some of these results are doubtful; see the notes after them.", "values": {"electron_mass_mₑ": 0.34, "electron_masses_by_direction_mₑ": {"along c": 0.24, "along b": 0.41, "normal to the bc plane": 0.47}, "electron_density_of_states_mass_mₑ": 0.37, "effective_density_of_conduction_states_at_300_K_per_cm3": 5.7e+18, "conduction_bottom_at": "Γ", "distance_to_the_next_conduction_band_eV": 0.42, "hole_mass_mₑ": 1.2, "hole_masses_by_direction_mₑ": {"along b": 0.7, "at 3° from the normal to the bc plane": 1.3, "at 3° from c": 3.3}, "hole_density_of_states_mass_mₑ": 3.2, "effective_density_of_valence_states_at_300_K_per_cm3": 1.4e+20, "valence_top_at": "zone-boundary point k = (1, 0, 0)", "distance_to_the_next_valence_band_eV": 0.0}, "structure": {"cell": {"a": 11.849, "b": 3.948, "c": 7.168, "beta": 120.98}, "sites": [["Sr", "4i", 0.4339, 0, 0.6745], ["Cu", "4i", 0.2213, 0, 0.0891], ["S", "2a", 0, 0, 0], ["S", "4i", 0.1802, 0, 0.7075]], "relaxed_in": "r²SCAN", "starting_structure": "a calculated one from the Alexandria database"}, "ground_state": {"method": "r²SCAN", "program": "dft", "energy_above_hull_meV_per_atom": 101, "magnetic_order": "none"}, "notes_on_the_results": {"notes": ["HSE06 puts the valence top at Γ, so the holes' masses may differ from these.", "The remaining notes are on the crystal's structure and ground state.", "Another structure of this formula, one from Alexandria in space group C2/m too but 10% larger in volume, lies 36 meV per atom below the crystal."]}, "run_times": {"this_property": ["r²SCAN single point with band energies (7 atoms, 72 k-points, bands at 112 k-points): 20 s on 4 vCPUs (Intel Xeon).", "r²SCAN single point with band energies, 4 runs (7 atoms, 72 k-points): from 5 s (bands at 283 k-points) to 18 s (bands at 259 k-points) on 16 vCPUs (Intel Xeon), summing to 44 s.", "BoltzTraP2, band interpolation and Boltzmann transport (7 atoms, 4 bands, 622 irreducible k-points): 8 s on 4 vCPUs (Intel Xeon).", "Together these used 14 vCPU-minutes."]}}